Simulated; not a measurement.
{"formula": "Sr2Au3Sn", "space_group": "Imm2", "property": "Mössbauer parameters", "of": {"nucleus": "119Sn"}, "method": {"name": "r²SCAN", "program": "dft", "known_error": "In our tests its isomer shifts missed 27 measured ones by 0.12 mm/s on average, and its splittings were typically a quarter off, and too large for tin(II)."}, "notes": ["The parameters are for atoms at rest. Velocities are for the γ ray of 23.87 keV. The splitting has the sign of eQVzz, for the excited level's tabulated quadrupole moment Q of −132 mb (Stone, IAEA, INDC(NDS)-0833, 2021).", "The isomer shift is against CaSnO₃ or SnO₂, from the density at the nucleus by a straight line that is fitted to the measured shifts of 27 sites. How well it ranks similar crystals hasn't been tested.", "Spin–orbit coupling is left out, which can move the gradients at and beside Au and Sn. In our tests it moved some heavy elements' by next to nothing, and Bi's in Bi₂Se₃ by over half."], "structure": {"cell": {"a": 4.452, "b": 4.45, "c": 16.838}, "sites": [["Sr", "2a", 0, 0, 0], ["Sr", "2b", 0, 0.5, 0.2679], ["Au", "2a", 0, 0, 0.4257], ["Au", "2a", 0, 0, 0.5865], ["Au", "2b", 0, 0.5, 0.8325], ["Sn", "2b", 0, 0.5, 0.6706]], "relaxed_in": "r²SCAN", "starting_structure": "a calculated one from the Alexandria database"}, "values": {"sites": {"Sn": {"isomer_shift_mm_per_s": 2.01, "quadrupole_splitting_mm_per_s": -0.42, "Vzz_1e21_V_per_m2": 5.06, "asymmetry": 0.0, "Vzz_axis": "along a"}}}, "ground_state": {"method": "r²SCAN", "program": "dft", "energy_above_hull_meV_per_atom": 85, "magnetic_order": "none"}, "notes_on_the_results": {"notes": ["By Löwdin's projections, Sn's valence shell holds 1.47 s and 3.07 p electrons, of which the p orbital along the axis of Vzz holds 1.03 electrons, and the two across it 1.02 each on average. These counts move charge from anions to cations, so they compare only between sites with like neighbours, and to about 0.03 electron. In our tests an imbalance of under 0.2 electron followed the gradient poorly. In a few test crystals an s electron was worth about +3.6 mm/s of shift, and a p electron −0.4.", "The remaining notes are on the crystal's structure and ground state.", "Another structure of this formula, one from Alexandria in space group Pmm2, lies 50 meV per atom below the crystal."]}, "run_times": {"this_property": ["r²SCAN single point with electric field gradients (6 atoms, 2,352 k-points): 16 s on 16 vCPUs (AMD EPYC).", "r²SCAN single point with electric field gradients (6 atoms, 1,125 k-points): 64 s on 4 vCPUs (Intel Xeon).", "r²SCAN single point (6 atoms, 512 k-points): 54 s on 4 vCPUs (Intel Xeon).", "Together these used 12 vCPU-minutes."]}}